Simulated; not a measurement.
{"formula": "Ni2RhPdSi2", "space_group": "P4mm", "property": "Bader charges", "method": {"name": "r²SCAN, with Bader's analysis of the density", "program": "our DFT code", "known_error": "In our tests on over 100 crystals, our DFT code's and VASP's mean charges of an element differed by 0.01 e in the median, and by about 0.3 e at most, in perchlorates, where our DFT code's match a calculation with all the electrons."}, "notes": ["A Bader charge is not an oxidation state: in a salt it's usually smaller, and in an alloy it also counts how the atoms share the space.", "Our own script averages the atoms' charges, and gives any maximum of the density on a bond between two like atoms of a non-metal or metalloid to those atoms.", "Electrons between the atoms, as in an electride, count as an atom's unless the density has a maximum there."], "structure": {"cell": {"a": 3.48, "c": 6.075}, "sites": [["Ni", "2c", 0.5, 0, 0], ["Rh", "1a", 0, 0, 0.3625], ["Pd", "1b", 0.5, 0.5, 0.6381], ["Si", "1a", 0, 0, 0.7521], ["Si", "1b", 0.5, 0.5, 0.2473]], "relaxed_in": "r²SCAN", "starting_structure": "a calculated one from the Open Quantum Materials Database"}, "values": {"mean_charges_e": {"Ni": -0.28, "Rh": -0.46, "Pd": -0.39, "Si": 0.71}, "mean_basin_volumes_Å3": {"Ni": 10.8, "Rh": 16.1, "Pd": 15.7, "Si": 10.1}}, "ground_state": {"method": "r²SCAN", "program": "our DFT code", "energy_above_hull_meV_per_atom": 0, "magnetic_order": "none"}, "run_times": {"this_property": ["Our DFT code, r²SCAN single point with Bader charges (6 atoms, 1,152 k-points): 32 s on 4 vCPUs (AMD EPYC)."]}}